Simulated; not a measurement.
{"material": "amorphous SiO₂/largely crystalline HfO₂ with an oxide layer of 50% Al and 50% In", "family": "dipole layers between amorphous silica and largely crystalline hafnia", "design": {"dopant": "Al", "codopant": "In", "share": 50}, "added_cations_1e14_per_cm2": {"Al": 3.63, "In": 3.63}, "method": "Learned potentials made this structure. NEP89 quenched the two films, and PET-MAD relaxed them, and then, with every mass set to 25 u, melted the middle of the stack at 5000 K, held it at 3200 K for 4.5 ps, cooled it to 1400 K in 9 ps and then to 100 K, and relaxed it. r²SCAN at 500 eV (PAW, Γ point, dipole correction) then relaxed it for up to 12 steps, towards 0.12 eV/Å. Atoms tagged 0 stayed where the potentials put them, and those tagged 2 moved as one body. The undoped stacks' and crystalline oxides' values were calculated beforehand in the DFT code, with the same PAW files. A threshold shift is the vacuum step of a blank, which is the same stack with a layer of HfO₂, less this stack's.", "check_against_measurements": "This method missed its check: for six elements, differences between mean shifts were 0.32 V off, where 0.25 was allowed and predicting no change gives 0.44. That supports a large change's direction, and not its size. The other quantities are unchecked. Measured with Al alone, in other stacks: +40 mV for each 10¹⁴/cm² (Suarez-Segovia et al., IEEE Electron Device Letters), and +0.12 V for 0.56 nm of its oxide (Zheng et al., IEEE Transactions on Electron Devices, 2022). No measured shift was compared for In.", "limits": "There is no silicon channel, gate metal or fixed charge, and the layer was put at the interface by hand. The potentials have no explicit long-range electrostatics. PET-MAD's energies favour large dipoles more than r²SCAN's do, so it probably exaggerates differences between layers. The slab's free faces can set its gap. The melt's height is fixed by an assumed volume for each oxide, which the added thickness mostly repeats.", "note": "This is one small glass. Its step scatters from glass to glass by 0.6 to 1.2 V, depending on the layer, so only the mean of many is a prediction. A state's shares are as the DFT code divides it among the atoms, and another division would give other shares.", "zero_of_the_shifts": "The blank only adds HfO₂ to HfO₂, which should shift nothing, yet its vacuum step lies 0.26 ± 0.05 V from that of the stack with no layer, for an unknown cause. So the zero of these shifts is unsure by about that much, and those from the blank were mostly more negative than the measured ones.", "threshold_shift_of_all_cells_V": {"mean": 0.037, "standard_error": 0.075, "cells": 128, "mean_from_the_stack_with_no_layer": 0.302}, "r2SCAN": {"vacuum_step_hafnia_less_silica_eV": -0.672, "slab_gap_eV": 2.948, "highest_filled_state_shares": {"Si": 0.0, "O": 0.95, "Hf": 0.05, "Al": 0.0, "In": 0.0}, "lowest_empty_state_shares": {"Si": 0.06, "O": 0.53, "Hf": 0.0, "Al": 0.01, "In": 0.4}, "threshold_shift_V": -0.569, "largest_force_left_eV_per_angstrom": 0.088, "dopants": {"Al": {"effective_coordination_number": 4.1, "oxygen_bond_angstrom": 1.795, "share_of_its_oxygens_on_Si": 0.43, "share_of_its_oxygens_on_Hf": 0.43}, "In": {"effective_coordination_number": 4.18, "oxygen_bond_angstrom": 2.099, "share_of_its_oxygens_on_Si": 0.87, "share_of_its_oxygens_on_Hf": 0.0}}, "Si_O_Si_bridges": 38, "oxygens_on_one_Si": 20, "O_O_bonds": 0}, "structure_from_the_learned_potentials": {"cell_angstrom": [10.5, 10.5, 29.0], "elements": "Si Si O O O O Si Si O Si Si Si O O Si O O O O O Si Si Si O Si Si O O Si Si O Si O O O O O Si Si O O O O O O O O O O O Si O Si O O O Si O O O Si O O O O O O O O Si Si O O O O O Hf Hf Hf O O O Hf O O O O O Hf O Hf O Hf O O O O Hf O O Hf O Hf Hf Hf O O Hf Hf O Hf O O O O O Hf O O O O O Hf Hf Hf O Hf O Hf O O O O O O Hf O O O O O Hf O Hf O O Al In In O O O Al O O Al O O Al O In O O In", "tags": "11101110100010000010101010011111000100001110011001001010010111100110010111211111121212222121212112221222111211222212111221212112221111222222112111111111111111111111", "positions_angstrom": [[1.732, 0.133, 12.351], [8.182, 0.96, 9.238], [1.9, 5.737, 9.663], [2.651, 1.291, 7.292], [2.283, 9.349, 13.133], [8.039, 1.108, 12.366], [2.924, 7.95, 12.504], [8.625, 1.405, 6.182], [7.037, 6.844, 12.432], [2.862, 2.906, 7.222], [1.826, 6.92, 8.575], [10.411, 3.842, 6.133], [9.645, 2.993, 15.296], [6.499, 3.457, 7.456], [7.624, 4.631, 7.5], [4.256, 3.054, 6.301], [7.015, 5.874, 6.676], [8.949, 10.359, 5.76], [4.148, 7.412, 13.442], [7.37, 8.236, 5.634], [9.056, 0.013, 11.826], [3.783, 0.12, 7.33], [2.979, 4.486, 10.026], [3.461, 9.398, 6.298], [7.423, 5.964, 15.527], [7.291, 8.768, 8.84], [8.755, 1.414, 7.826], [7.06, 2.939, 14.075], [9.992, 4.479, 14.72], [8.198, 3.824, 10.238], [2.162, 1.579, 12.927], [4.478, 6.111, 14.358], [2.096, 7.242, 5.429], [6.136, 8.044, 7.95], [7.091, 1.838, 5.696], [5.717, 2.838, 16.463], [9.135, 4.276, 7.046], [0.604, 6.722, 5.916], [6.324, 7.329, 6.487], [3.176, 3.6, 8.681], [5.122, 2.077, 12.356], [8.727, 8.99, 12.233], [7.623, 2.334, 9.86], [7.843, 4.937, 9.064], [9.776, 2.42, 5.551], [7.394, 8.008, 10.207], [1.626, 8.364, 9.298], [1.421, 3.504, 6.716], [3.222, 7.095, 7.752], [9.782, 3.724, 10.628], [3.409, 7.758, 6.274], [8.639, 8.682, 7.881], [8.174, 7.566, 11.559], [4.869, 7.239, 5.765], [3.572, 8.419, 11.053], [10.0, 7.893, 5.652], [8.78, 8.806, 6.233], [2.057, 0.015, 10.761], [7.026, 10.352, 9.088], [7.248, 3.981, 11.573], [4.86, 10.398, 16.241], [2.711, 3.24, 15.347], [2.037, 3.872, 11.205], [5.224, 0.85, 7.105], [3.758, 9.966, 8.79], [0.053, 4.276, 13.192], [4.377, 5.108, 10.425], [0.204, 5.249, 5.296], [0.657, 6.54, 7.534], [2.798, 9.321, 9.928], [5.748, 2.313, 6.584], [9.294, 0.29, 10.226], [2.423, 3.999, 17.648], [5.378, 7.225, 17.835], [7.935, 2.518, 23.699], [0.311, 8.531, 17.257], [7.424, 6.679, 18.406], [6.426, 3.498, 18.208], [4.526, 7.475, 19.704], [5.989, 6.261, 14.873], [1.233, 1.341, 17.257], [2.685, 6.022, 23.692], [0.877, 7.688, 18.962], [10.376, 2.52, 23.642], [8.044, 8.962, 18.185], [7.937, 6.016, 23.694], [2.678, 9.521, 23.696], [10.33, 7.773, 21.685], [9.081, 7.77, 23.271], [1.365, 2.704, 20.1], [6.494, 9.517, 22.171], [3.2, 1.471, 18.695], [9.082, 0.767, 23.274], [1.074, 5.767, 19.918], [7.607, 4.264, 21.882], [0.629, 5.235, 15.588], [9.47, 6.646, 18.824], [3.828, 0.769, 23.272], [5.08, 0.768, 21.687], [7.61, 0.765, 21.885], [9.87, 2.029, 17.015], [5.081, 7.767, 21.685], [3.828, 7.77, 23.268], [3.831, 4.27, 23.273], [1.189, 0.868, 19.279], [5.635, 0.165, 17.734], [8.598, 5.322, 14.642], [1.245, 6.022, 22.165], [7.663, 0.371, 18.91], [7.851, 2.041, 17.542], [6.495, 6.016, 22.17], [7.608, 7.769, 21.883], [5.08, 4.268, 21.688], [10.332, 0.769, 21.686], [1.109, 9.451, 19.94], [10.377, 6.022, 23.639], [2.907, 4.242, 19.612], [6.457, 9.757, 20.081], [4.699, 3.85, 18.984], [2.358, 7.773, 21.877], [2.36, 0.772, 21.88], [3.787, 9.346, 19.776], [6.494, 2.515, 22.172], [7.113, 1.76, 15.549], [1.242, 9.522, 22.166], [9.686, 0.795, 18.836], [4.732, 0.489, 19.598], [10.372, 9.522, 23.641], [1.245, 2.521, 22.168], [2.683, 2.521, 23.697], [2.698, 7.371, 18.154], [6.37, 6.535, 20.042], [7.833, 4.683, 19.209], [4.412, 4.785, 13.449], [5.119, 9.517, 23.639], [9.082, 4.266, 23.269], [5.125, 2.517, 23.645], [5.127, 6.021, 23.645], [7.93, 9.518, 23.704], [2.359, 4.271, 21.882], [3.524, 5.954, 20.269], [9.784, 4.738, 19.599], [10.331, 4.267, 21.683], [9.087, 8.977, 16.545], [10.161, 3.635, 18.101], [6.056, 0.144, 15.169], [2.226, 4.765, 16.061], [0.528, 5.59, 11.526], [5.741, 5.413, 11.847], [6.485, 1.948, 19.721], [3.484, 6.101, 15.712], [0.07, 0.433, 12.423], [2.837, 2.202, 16.944], [1.813, 6.84, 12.441], [7.131, 5.196, 16.941], [3.906, 7.486, 16.886], [3.746, 1.043, 15.939], [4.152, 8.974, 16.107], [6.821, 2.388, 12.456], [8.905, 0.366, 15.962], [0.529, 2.644, 12.018], [8.009, 7.374, 16.094], [9.401, 6.649, 11.142], [3.935, 2.523, 13.881]]}, "structure_after_r2SCAN": {"cell_angstrom": [10.5, 10.5, 29.0], "elements": "Si Si O O O O Si Si O Si Si Si O O Si O O O O O Si Si Si O Si Si O O Si Si O Si O O O O O Si Si O O O O O O O O O O O Si O Si O O O Si O O O Si O O O O O O O O Si Si O O O O O Hf Hf Hf O O O Hf O O O O O Hf O Hf O Hf O O O O Hf O O Hf O Hf Hf Hf O O Hf Hf O Hf O O O O O Hf O O O O O Hf Hf Hf O Hf O Hf O O O O O O Hf O O O O O Hf O Hf O O Al In In O O O Al O O Al O O Al O In O O In", "tags": "11101110100010000010101010011111000100001110011001001010010111100110010111211111121212222121212112221222111211222212111221212112221111222222112111111111111111111111", "positions_angstrom": [[1.757, 0.254, 12.378], [8.178, 0.972, 9.245], [1.918, 5.75, 9.671], [2.651, 1.291, 7.292], [2.283, 9.455, 13.159], [8.06, 1.211, 12.379], [3.011, 8.083, 12.574], [8.625, 1.405, 6.182], [7.093, 6.882, 12.428], [2.862, 2.906, 7.222], [1.826, 6.92, 8.575], [10.411, 3.842, 6.133], [9.735, 3.449, 15.552], [6.499, 3.457, 7.456], [7.624, 4.631, 7.5], [4.256, 3.054, 6.301], [7.015, 5.874, 6.676], [8.949, 10.359, 5.76], [4.274, 7.708, 13.532], [7.37, 8.236, 5.634], [9.063, 0.102, 11.842], [3.783, 0.12, 7.33], [2.982, 4.482, 10.045], [3.461, 9.398, 6.298], [7.702, 6.489, 15.673], [7.291, 8.768, 8.84], [8.755, 1.414, 7.826], [7.408, 3.242, 14.078], [10.172, 4.858, 14.851], [8.191, 3.84, 10.259], [2.182, 1.686, 13.013], [4.748, 6.494, 14.508], [2.096, 7.242, 5.429], [6.136, 8.044, 7.95], [7.091, 1.838, 5.696], [6.15, 3.382, 16.613], [9.135, 4.276, 7.046], [0.604, 6.722, 5.916], [6.324, 7.329, 6.487], [3.176, 3.6, 8.681], [5.186, 2.284, 12.619], [8.712, 9.087, 12.249], [7.645, 2.36, 9.834], [7.843, 4.937, 9.064], [9.776, 2.42, 5.551], [7.455, 8.01, 10.2], [1.648, 8.366, 9.32], [1.421, 3.504, 6.716], [3.222, 7.095, 7.752], [9.752, 3.785, 10.74], [3.409, 7.758, 6.274], [8.639, 8.682, 7.881], [8.223, 7.638, 11.581], [4.869, 7.239, 5.765], [3.602, 8.508, 11.089], [10.0, 7.893, 5.652], [8.78, 8.806, 6.233], [2.075, 0.079, 10.785], [7.026, 10.352, 9.088], [7.196, 4.014, 11.542], [5.257, 10.894, 16.451], [2.867, 3.612, 15.528], [2.018, 3.902, 11.224], [5.224, 0.85, 7.105], [3.758, 9.966, 8.79], [0.162, 4.478, 13.324], [4.376, 5.084, 10.491], [0.204, 5.249, 5.296], [0.657, 6.54, 7.534], [2.798, 9.361, 9.955], [5.748, 2.313, 6.584], [9.29, 0.32, 10.236], [2.796, 4.514, 17.799], [5.75, 7.741, 18.018], [8.354, 3.073, 23.901], [0.666, 9.038, 17.452], [7.8, 7.216, 18.59], [6.802, 4.015, 18.398], [4.933, 8.047, 19.904], [6.243, 6.77, 15.042], [1.569, 1.836, 17.487], [3.104, 6.578, 23.894], [1.259, 8.227, 19.161], [10.796, 3.076, 23.844], [8.421, 9.453, 18.345], [8.356, 6.572, 23.896], [3.097, 10.077, 23.898], [10.749, 8.329, 21.887], [9.5, 8.325, 23.473], [1.764, 3.256, 20.302], [6.914, 10.073, 22.373], [3.559, 1.965, 18.885], [9.501, 1.322, 23.476], [1.476, 6.3, 20.098], [8.027, 4.82, 22.084], [0.88, 5.589, 15.644], [9.859, 7.178, 19.027], [4.248, 1.324, 23.474], [5.5, 1.323, 21.889], [8.029, 1.321, 22.088], [10.219, 2.556, 17.286], [5.5, 8.322, 21.887], [4.248, 8.326, 23.471], [4.25, 4.825, 23.475], [1.561, 1.397, 19.522], [5.986, 0.675, 17.947], [8.832, 5.786, 14.759], [1.664, 6.578, 22.368], [8.038, 0.867, 19.087], [8.214, 2.542, 17.772], [6.914, 6.572, 22.372], [8.028, 8.324, 22.086], [5.5, 4.823, 21.89], [10.751, 1.324, 21.888], [1.508, 9.982, 20.139], [10.797, 6.577, 23.841], [3.275, 4.812, 19.785], [6.852, 10.289, 20.282], [5.056, 4.318, 19.178], [2.778, 8.328, 22.079], [2.779, 1.327, 22.082], [4.19, 9.909, 20.027], [6.913, 3.07, 22.374], [7.536, 2.295, 15.712], [1.661, 10.078, 22.368], [10.054, 1.328, 19.077], [5.115, 1.057, 19.817], [10.792, 10.078, 23.843], [1.664, 3.076, 22.37], [3.103, 3.077, 23.899], [3.072, 7.91, 18.335], [6.792, 7.114, 20.236], [8.21, 5.22, 19.38], [4.657, 5.103, 13.697], [5.539, 10.073, 23.841], [9.501, 4.821, 23.471], [5.545, 3.073, 23.847], [5.546, 6.577, 23.847], [8.349, 10.073, 23.906], [2.779, 4.826, 22.084], [3.954, 6.5, 20.438], [10.157, 5.293, 19.812], [10.75, 4.822, 21.885], [9.457, 9.462, 16.699], [10.542, 4.186, 18.31], [6.463, 0.663, 15.4], [2.486, 5.201, 16.194], [0.627, 5.713, 11.6], [5.746, 5.462, 11.914], [6.874, 2.469, 19.914], [3.771, 6.541, 15.883], [0.083, 0.539, 12.438], [3.156, 2.683, 17.171], [1.982, 6.89, 12.528], [7.479, 5.743, 17.11], [4.274, 7.958, 17.052], [4.118, 1.543, 16.141], [4.549, 9.467, 16.29], [6.902, 2.524, 12.607], [9.29, 0.856, 16.209], [0.504, 2.781, 12.167], [8.349, 7.899, 16.171], [9.523, 6.801, 11.204], [3.999, 2.704, 14.122]]}, "run_times": ["melt and quench of 2 cells with the learned potential PET-MAD, 64 runs (164 atoms): 1,983 to 5,738 s each on 4 vCPUs (AMD EPYC, Intel Xeon).", "r²SCAN relaxation, 128 runs (164 atoms): 97 to 1,461 s each on 16 vCPUs (AMD EPYC, Intel Xeon).", "HSE06 single point, 4 runs (164 atoms): 412 to 609 s each on 16 vCPUs (AMD EPYC)."]}